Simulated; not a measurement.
{"formula": "Ca6NbO8", "space_group": "Fm-3m", "property": "infrared spectrum", "method": {"name": "PBEsol+U (U = 3.5 eV on Nb), from the harmonic vibrations at Γ and the Born charges", "program": "dft", "known_error": "In our tests of r²SCAN on 200 measured infrared and Raman lines of 41 crystals, half of the frequencies were within 1.6% and nine in ten within 7%, soft ones worst, but no intensity was compared with a measurement; none of those tests was on a magnet or was in PBEsol+U."}, "notes": ["By symmetry, the optical modes are A1g + Eg + 2T2g, seen in Raman spectra alone; 6T1u, seen in infrared spectra alone; and A2u + Eu + T1g + 3T2u, seen in neither.", "Only a few kinds of bond are examined in naming a mode's motion, so it may also stretch others.", "The magnetic order has less symmetry than the atoms, and the modes are averaged over its domains, so any splitting that it causes is left out.", "The lines are at their harmonic, transverse frequencies. Stability away from Γ wasn't calculated. Intensities are areas, averaged over directions and for a mole of the formula as it's written. A relative one has the largest as 100, and is null where symmetry forbids the line. Only the main shares of the kinetic energy are given.", "The remaining notes are on the crystal's structure and ground state.", "r²SCAN can choose the wrong magnetic order, or give one to a crystal that really has none."], "caution": "The crystal's structure or ground state is in some doubt; see the notes after the results.", "structure": {"cell": {"a": 9.494}, "sites": [["Ca", "24d", 0, 0.25, 0.25], ["Nb", "4a", 0, 0, 0], ["O", "8c", 0.25, 0.25, 0.25], ["O", "24e", 0.2199, 0, 0]], "relaxed_in": "r²SCAN", "starting_structure": "a calculated one from the Alexandria database"}, "values": {"infrared_active_lines": 6, "strongest_line_cm-1": 292, "its_intensity_km_per_mol": 5873, "total_intensity_km_per_mol": 10887, "highest_polar_longitudinal_frequency_cm-1": 583, "lines": [{"frequency_cm-1": 123, "symmetry": "T2u", "relative_intensity": null, "raman_active": false, "kinetic_energy": "Ca 97%"}, {"frequency_cm-1": 172, "symmetry": "T1u", "relative_intensity": 0, "raman_active": false, "kinetic_energy": "Nb 49%, Ca 43%"}, {"frequency_cm-1": 197, "symmetry": "Eu", "relative_intensity": null, "raman_active": false, "kinetic_energy": "Ca 100%"}, {"frequency_cm-1": 204, "symmetry": "T2u", "relative_intensity": null, "raman_active": false, "kinetic_energy": "Ca 92%"}, {"frequency_cm-1": 268, "symmetry": "T1u", "relative_intensity": 25, "raman_active": false, "kinetic_energy": "Ca 85%, O 15%"}, {"frequency_cm-1": 292, "symmetry": "T1u", "relative_intensity": 100, "raman_active": false, "kinetic_energy": "Ca 62%, O 38%"}, {"frequency_cm-1": 302, "symmetry": "T1g", "relative_intensity": null, "raman_active": false, "kinetic_energy": "O 100%", "motion": "turns NbO₆ groups"}, {"frequency_cm-1": 308, "symmetry": "T2g", "relative_intensity": null, "raman_active": true, "kinetic_energy": "O 100%"}, {"frequency_cm-1": 309, "symmetry": "T2u", "relative_intensity": null, "raman_active": false, "kinetic_energy": "O 89%", "motion": "bends NbO₆ groups"}, {"frequency_cm-1": 321, "symmetry": "T1u", "relative_intensity": 27, "raman_active": false, "kinetic_energy": "O 68%, Ca 30%"}, {"frequency_cm-1": 383, "symmetry": "T1u", "relative_intensity": 2, "raman_active": false, "kinetic_energy": "O 72%, Ca 16%", "motion": "bends NbO₆ groups"}, {"frequency_cm-1": 387, "symmetry": "A2u", "relative_intensity": null, "raman_active": false, "kinetic_energy": "Ca 100%"}, {"frequency_cm-1": 442, "symmetry": "T1u", "relative_intensity": 30, "raman_active": false, "kinetic_energy": "O 70%, Nb 17%", "motion": "stretches Nb–O antisymmetrically"}, {"frequency_cm-1": 446, "symmetry": "Eg", "relative_intensity": null, "raman_active": true, "kinetic_energy": "O 100%", "motion": "stretches Nb–O antisymmetrically"}, {"frequency_cm-1": 456, "symmetry": "T2g", "relative_intensity": null, "raman_active": true, "kinetic_energy": "O 100%"}, {"frequency_cm-1": 592, "symmetry": "A1g", "relative_intensity": null, "raman_active": true, "kinetic_energy": "O 100%", "motion": "stretches Nb–O symmetrically"}]}, "ground_state": {"method": "r²SCAN", "program": "dft", "energy_above_hull_meV_per_atom": 53, "magnetic_order": "antiferromagnetic"}, "notes_on_the_results": {"notes": ["In r²SCAN the gap is under 0.3 eV, so the crystal was relaxed again in PBEsol+U, with a U of 3.5 eV on Nb. These results are for that crystal, and the structure that is given is the one from which it began. The new cell is 1.4% smaller, and its gap on the k-mesh is 1.02 eV.", "The Born charges, as means over directions and each element's atoms, are 2.38 for Ca, 3.94 for Nb and −2.28 for O. A line's dipole needn't follow from the mean Born charges, since their principal values run from 1.59 to 3.17 for Ca. A flat surface's strongest phonon polariton, at which the permittivity is −1, lies at 545 cm⁻¹, and most of its motion is that of lines of higher frequency than the one at 292 cm⁻¹.", "The remaining notes are on the crystal's structure and ground state.", "In its magnetic order, a distortion strains the crystal by up to 0.6% and shifts atoms by up to 0.06 Å, which is averaged out in the structure that is given.", "Without a U, the gap in r²SCAN of a compound with moments on an open d shell can be several times too narrow."]}, "run_times": {"this_property": ["PBEsol+U single point, 2 runs (30 atoms, 36 k-points, spin-polarised): 12 to 17 s each on 4 vCPUs (Intel Xeon).", "PBEsol+U single point (30 atoms, 96 k-points, spin-polarised): 12 s on 16 vCPUs (AMD EPYC).", "PBEsol+U search for the lowest filling of the orbitals (30 atoms, 8 k-points, spin-polarised, light settings): 1.8 min on 4 vCPUs (Intel Xeon).", "PBEsol+U relaxation (30 atoms, 36 k-points, spin-polarised, 7 steps): 16 s on 16 vCPUs (Intel Xeon).", "PBEsol+U single point with band energies, 2 runs (30 atoms, 96 k-points, spin-polarised): 24 s (bands at 33 k-points) and 48 s (bands at 13 k-points) on 16 vCPUs.", "PBEsol+U DFPT Γ-point phonons, permittivity and Born charges with their ground state (30 atoms, 64 k-points, further k-points of its own for the field's response, spin-polarised): 5.1 min on 16 vCPUs (AMD EPYC).", "Together these used 2.0 vCPU-hours."]}}